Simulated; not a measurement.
{"formula": "YMg3Ag2", "space_group": "P6_3/mmc", "property": "relaxed structure and formation energy", "method": {"name": "r²SCAN", "program": "dft", "known_error": "On alloys and other crystals with few anions or none in our tests, it missed measured formation enthalpies by 0.05 eV per atom and volumes by 1.5% on average. Its competing phases and elements may have used any of our builds. Put on one zero, their energies agreed within 0.13 meV per atom in nine of ten, but about one magnetic run in fifty ended in another state."}, "notes": ["A learned potential took the relaxation's first steps, and DFT finished it. No distortion of lower symmetry was looked for, except any that an order of spins or orbitals brings, so the crystal may be unstable against one.", "The hull is built from a list of measured and predicted phases of these elements, in the same method. Most of those were relaxed by a learned potential and then loosely by DFT, which in a few left the potential's cell as it was.", "In our tests the cohesive energies of 22 transition metals missed by 0.4 eV per atom on average, and a compound carries its elements' errors in proportion.", "The states at the Fermi level are averaged over about 0.1 eV.", "A label such as Mg1 counts that element's sites, in the structure's order.", "The formation energy is relative to hcp Y (ferromagnetic in r²SCAN, unlike the real metal; the moments lower that metal by about 40 meV per Y atom), hcp Mg and fcc Ag.", "Our list of phases has no other structure of this formula, so none was compared."], "values": {"formation_energy_eV_per_atom": -0.2, "energy_above_hull_meV_per_atom": 22, "cohesive_energy_eV_per_atom": 2.7, "band_gap_eV": 0.0, "states_at_fermi_level_per_eV_per_atom": 0.64, "unenhanced_sommerfeld_coefficient_mJ_per_K2_per_mol_of_atoms": 1.51, "density_g_per_cm3": 4.85, "volume_Å3_per_atom": 21.52, "magnetic_order": "none", "dimensions_of_bonding": 3, "is_polar": false, "nearest_neighbours_Å": {"Mg–Ag": 2.8, "Mg–Mg": 2.99, "Y–Ag": 3.16}, "neighbours": {"Y": "6 Ag at 3.16 Å and 8 Mg (2 at 3.29 and 6 at 3.46 Å)", "Mg1": "6 Mg at 2.99 Å, 6 Ag at 3.25 Å and 2 Y at 3.29 Å", "Mg2": "4 Ag (3 at 2.80 and 1 at 2.92 Å), 3 Mg at 2.99 Å and 3 Y at 3.46 Å", "Ag": "7 Mg (3 at 2.80, 1 at 2.92 and 3 at 3.25 Å), 1 Ag at 3.11 Å and 3 Y at 3.16 Å"}, "lowest_mixture_of_other_formulas": [{"formula": "YMgAg", "space_group": "P-62m", "share_of_atoms": 0.5, "formation_energy_eV_per_atom": -0.284, "structure_is_from": "the Materials Project"}, {"formula": "Mg2Ag", "space_group": "Fd-3m", "share_of_atoms": 0.5, "formation_energy_eV_per_atom": -0.16, "structure_is_from": "Alexandria"}], "energy_above_that_mixture_meV_per_atom": 22}, "structure": {"cell": {"a": 4.762, "c": 13.153}, "sites": [["Y", "2b", 0, 0, 0.25], ["Mg", "2a", 0, 0, 0], ["Mg", "4f", "1/3", "2/3", 0.0902], ["Ag", "4f", "1/3", "2/3", 0.6318]], "relaxed_in": "r²SCAN", "before_relaxation": {"source": "a calculated one from the Alexandria database", "space_group": "P6_3/mmc", "cell": {"a": 4.806, "c": 13.133}, "sites": [["Y", "2b", 0, 0, 0.25], ["Mg", "2a", 0, 0, 0], ["Mg", "4f", "1/3", "2/3", 0.0968], ["Ag", "4f", "1/3", "2/3", 0.6296]]}}, "notes_on_the_results": {"notes": ["No lower state came from starting with parallel or opposed spins."]}, "run_times": {"relaxation_and_ground_state": ["The learned potential PET-MAD, first guess at the structure, which DFT may not use (12 atoms): 11 s on 4 vCPUs (AMD EPYC).", "r²SCAN single point, 8 runs (12 atoms): from 11 s (192 k-points, light settings) to 31 s (192 k-points, spin-polarised, light settings) on 4 vCPUs, summing to 2.5 min.", "r²SCAN single point, 3 runs (24 atoms, spin-polarised, light settings): from 22 s (128 k-points) to 25 s (96 k-points) on 16 vCPUs (AMD EPYC), summing to 70 s.", "r²SCAN relaxation, 2 runs (12 atoms): 8 s (192 k-points, 5 steps) and 12 s (484 k-points, 4 steps) on 16 vCPUs (AMD EPYC).", "r²SCAN single point with band energies (12 atoms, 192 k-points, bands at 90 k-points): 9 s on 16 vCPUs (AMD EPYC).", "Together these used 37 vCPU-minutes."]}}